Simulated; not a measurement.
{"formula": "C10H7ClO", "space_group": "Pna2_1", "property": "orbital make-up of the electronic states", "method": {"name": "r²SCAN+rVV10, with Löwdin's projections of the states", "program": "our DFT code", "known_error": "In our tests on 61 crystals, our DFT code and VASP agreed within 0.05 eV on a centre and 1 point on a share nine times in ten, but another choice of orbitals often changes a share by 10 to 60% of itself, and typically moves a centre by 0.1 eV, or by 0.3 for an early metal's d and 0.7 for a metal's p."}, "notes": ["Our DFT code projects the states on free atoms' orbitals, made orthogonal by Löwdin's method, and our own script averages over energy, so counts and shares are approximate.", "A shell's centre is the mean energy of the middle 80% of its filled states, over all its element's atoms, and its marks are the means around their 10% and 90% points. Its count includes its share of the bonds, so a formally empty shell has one too.", "Energies are from the valence-band top, and states are counted down to −12 eV. A shell may have gaps between its marks, so its centre is a mean and needn't be a level. Weight in a distant band can pull a mark far out, and the centre too.", "The shares of the highest filled and the lowest empty state are means over any states that are degenerate with them. Those within 0.3 eV can differ, since a flatter band nearby can outweigh that state.", "The rest of the states lies in shells that aren't named, such as most elements' outer s, or in no orbital, as between the atoms.", "The remaining notes are on the crystal's structure and ground state.", "In a crystal of molecules, the gap in r²SCAN+rVV10 was typically 35 to 45% narrower than by G₀W₀ in our tests."], "caution": "Some of these results are doubtful; see the notes after them.", "structure": {"cell": {"a": 11.571, "b": 16.716, "c": 3.941}, "sites": [["C", "4a", 0.0522, 0.1524, 0], ["C", "4a", 0.0704, 0.6073, 0.1158], ["C", "4a", 0.0955, 0.2288, 0.0779], ["C", "4a", 0.1131, 0.0857, 0.0968], ["C", "4a", 0.1175, 0.531, 0.0549], ["C", "4a", 0.1289, 0.6751, 0.02], ["C", "4a", 0.1982, 0.237, 0.2475], ["C", "4a", 0.2184, 0.092, 0.2779], ["C", "4a", 0.2206, 0.5235, 0.8858], ["C", "4a", 0.2363, 0.6697, 0.8518], ["H", "4a", 0.029, 0.8537, 0.365], ["H", "4a", -0.013, 0.612, 0.2394], ["H", "4a", 0.0173, 0.0111, 0.8418], ["H", "4a", 0.0469, 0.2814, 0.0064], ["H", "4a", 0.0718, 0.4783, 0.1418], ["H", "4a", 0.0932, 0.7338, 0.0698], ["H", "4a", 0.2437, 0.965, 0.3331], ["O", "4a", 0.0743, 0.0098, 0.0293], ["Cl", "4a", 0.2522, 0.833, 0.8383]], "relaxed_in": "r²SCAN+rVV10", "starting_structure": "a measured one from the Crystallography Open Database"}, "values": {"filled_shells": {"C 2p": {"electrons_per_atom": 2.8, "centre_eV": -5.16, "lower_mark_eV": -9.8, "upper_mark_eV": -1.2}, "H 1s": {"electrons_per_atom": 0.7, "centre_eV": -6.42, "lower_mark_eV": -10.5, "upper_mark_eV": -3.5}, "O 2p": {"electrons_per_atom": 4.6, "centre_eV": -5.76, "lower_mark_eV": -10.2, "upper_mark_eV": -2.4}, "Cl 3p": {"electrons_per_atom": 5.1, "centre_eV": -3.61, "lower_mark_eV": -6.9, "upper_mark_eV": -2.1}}, "shares_within_0.3_eV_of_the_valence_band_top_percent": {"C 2p": 81, "Cl 3p": 9, "O 2p": 9, "the rest": 1}, "shares_within_0.3_eV_of_the_conduction_band_bottom_percent": {"C 2p": 91, "O 2p": 2, "Cl 3p": 1, "H 1s": 1, "the rest": 4}, "shares_of_the_highest_filled_state_percent": {"C 2p": 82, "O 2p": 9, "Cl 3p": 7, "the rest": 1}, "shares_of_the_lowest_empty_state_percent": {"C 2p": 91, "O 2p": 2, "Cl 3p": 2, "H 1s": 1, "the rest": 5}}, "ground_state": {"method": "r²SCAN+rVV10", "program": "our DFT code", "energy_above_hull_meV_per_atom": 195, "magnetic_order": "none"}, "notes_on_the_results": {"notes": ["What a shell has below the lowest energy that is counted, as in the 2s bands of N, O and F, is left out, so its count can be short. That limit may run through a band here, so the marks and centres of H 1s and O 2p may depend on it.", "The remaining notes are on the crystal's structure and ground state.", "Its volume ends 8% smaller than in the measured structure from which it began. The calculation leaves out thermal and zero-point expansion."]}, "run_times": {"this_property": ["Our DFT code, r²SCAN+rVV10 single point with density of states (76 atoms, 63 k-points, 280-point k-mesh for the density of states): 5.8 min on 16 vCPUs (Intel Xeon)."]}}